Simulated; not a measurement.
{"formula": "La8Rh3Pt2", "space_group": "C2/m", "property": "electric field gradients and quadrupole couplings", "method": {"name": "r²SCAN", "program": "dft", "known_error": "These runs use's own PAW data, which differ from the ground state's."}, "notes": ["The gradients are for atoms at rest. Vzz is the tensor's principal value of largest size. A coupling is the size of eQVzz/h, for the isotope's tabulated quadrupole moment Q (Stone, IAEA, INDC(NDS)-0833, 2021). A site's number counts its element's sites in the structure's order.", "Spin–orbit coupling is left out, which can move the gradients at and beside Pt. In our tests it moved some heavy elements' by next to nothing, and Bi's in Bi₂Se₃ by over half.", "We haven't compared a gradient at Pt with measurement, so the known error doesn't cover it."], "caution": "Some of these results are doubtful; see the notes after them.", "structure": {"cell": {"a": 15.183, "b": 8.145, "c": 7.052, "beta": 108.23}, "sites": [["La", "4i", 0.1128, 0, 0.4188], ["La", "4i", 0.3895, 0, 0.5986], ["La", "8j", 0.1197, 0.2387, 0.9075], ["Rh", "2a", 0, 0, 0], ["Rh", "4h", 0, 0.2583, 0.5], ["Pt", "4i", 0.2569, 0, 0.8351]], "relaxed_in": "r²SCAN", "starting_structure": "a calculated one from the Alexandria database"}, "values": {"sites": {"La1": {"Vzz_1e21_V_per_m2": -9.42, "asymmetry": 0.26, "isotope": "139La", "quadrupole_coupling_size_MHz": 46.9, "highest_NQR_line_MHz": 9.98}, "La2": {"Vzz_1e21_V_per_m2": -10.6, "asymmetry": 0.44, "isotope": "139La", "quadrupole_coupling_size_MHz": 53.0, "highest_NQR_line_MHz": 11.1}, "La3": {"Vzz_1e21_V_per_m2": -5.85, "asymmetry": 0.91, "isotope": "139La", "quadrupole_coupling_size_MHz": 29.2, "highest_NQR_line_MHz": 5.7}, "Rh1": {"Vzz_1e21_V_per_m2": 3.23, "asymmetry": 0.89}, "Rh2": {"Vzz_1e21_V_per_m2": -2.55, "asymmetry": 0.07}, "Pt": {"Vzz_1e21_V_per_m2": 8.76, "asymmetry": 0.7, "Vzz_axis": "at 38° to its shortest bond (to La)"}}}, "ground_state": {"method": "r²SCAN", "program": "dft", "energy_above_hull_meV_per_atom": 60, "magnetic_order": "none"}, "notes_on_the_results": {"notes": ["By Löwdin's projections in the DFT code, Pt's d orbitals hold 9.02 electrons, and dxy + dx²−y² − (dxz + dyz)/2 − dz² is +0.05, with z along the axis of Vzz. These counts move charge from anions to cations, so they compare only between sites with like neighbours, and to about 0.03 electron. A positive imbalance makes Vzz more positive, but uneven p orbitals, which aren't counted, often outweigh it.", "The gradient at Pt is what is left of large parts that cancel.", "At La1, La2, La3, Rh1 and Rh2, a coarser mesh of k-points may change the gradient by up to a quarter, or by 0.04 × 10²¹ V/m² where it is small.", "Where the asymmetry is near 1, Vzz's sign and axis say little."]}, "run_times": {"this_property": ["r²SCAN single point with electric field gradients (13 atoms, 512 k-points): 85 s on 16 vCPUs (Intel Xeon).", "r²SCAN single point with electric field gradients on a coarser k-mesh as a check (13 atoms, 216 k-points): 3.0 min on 4 vCPUs (Intel Xeon).", "r²SCAN single point (13 atoms, 216 k-points): 49 s on 16 vCPUs (Intel Xeon).", "Together these used 48 vCPU-minutes."]}}